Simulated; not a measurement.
{"material": "amorphous SiO₂/largely crystalline HfO₂ with an oxide layer of W, at 10.9×10¹⁴ cations/cm²", "family": "thinner and thicker dipole layers between amorphous silica and largely crystalline hafnia", "design": {"dopant": "W", "codopant": null, "share": 50, "cations": 12}, "added_cations_1e14_per_cm2": {"W": 10.88}, "method": "Learned potentials made this structure. NEP89 quenched the two films, and PET-MAD relaxed them, and then, with every mass set to 25 u, melted the middle of the stack at 5000 K, held it at 3200 K for 4.5 ps, cooled it to 1400 K in 9 ps and then to 100 K, and relaxed it. r²SCAN at 500 eV (PAW, Γ point, dipole correction) then relaxed it for up to 12 steps, towards 0.12 eV/Å. Atoms tagged 0 stayed where the potentials put them, and those tagged 2 moved as one body. The undoped stacks' and crystalline oxides' values were calculated beforehand in the DFT code, with the same PAW files. A threshold shift is the vacuum step of a blank, which is the same stack with a layer of HfO₂, less this stack's. Each film's order is measured by the strongest Bragg peak of its outermost 12 cations, which is 1 in a perfect crystal. With only that many atoms, even a glass has a sizeable peak by chance. They are mostly atoms that are held during the melt, so either film can be less ordered nearer the layer. A cell counts only if a chain of bonds to oxygen joins the silica to the hafnia. By our own rule, a bond is within 1.25 times the sum of two covalent radii, or 3.1 Å for Ag, Cd, Hg, Tl, Pb, Bi and Po. This test wasn't applied to the blank's cells, or to those of the check against measurements. The blank's layer has as many cations as this one. What HSE06 adds to the blank is taken from a blank with eight.", "check_against_measurements": "At this dose the method failed its check. With La, Al and Y, mean shifts from the blank were 0.37 V off, where predicting no shift gives 0.29, though the three came out in the measured order. From the stack with no layer, which wasn't the check's zero, they were 0.20 V off. The measured values were interpolated or scaled from other doses, and the other elements and quantities are unchecked at this one. No measured shift was compared for W.", "limits": "There is no silicon channel, gate metal or fixed charge, and the layer was put at the interface by hand. The potentials have no explicit long-range electrostatics. PET-MAD's energies favour large dipoles more than r²SCAN's do, so it probably exaggerates differences between layers. The slab's free faces can set its gap. The melt's height is fixed by an assumed volume for each oxide, which the added thickness mostly repeats.", "zero_of_the_shifts": "The blank only adds HfO₂ to HfO₂, which should shift nothing, yet its vacuum step lies 0.41 ± 0.05 V from that of the stack with no layer, for an unknown cause. So the zero of these shifts is unsure by about that much, and those from the blank were mostly more negative than the measured ones. This layer's mean shift is negative from the blank and positive from the stack with no layer, so the calculation doesn't show which way it moves a threshold.", "threshold_shift_of_all_cells_V": {"mean": -0.392, "standard_error": 0.086, "cells": 108, "mean_from_the_stack_with_no_layer": 0.01}, "left_out_of_the_mean_because": "the gap was under 0.2 eV", "r2SCAN": {"vacuum_step_hafnia_less_silica_eV": 1.582, "slab_gap_eV": 0.076, "highest_filled_state_shares": {"Si": 0.0, "O": 0.94, "Hf": 0.06, "W": 0.0}, "lowest_empty_state_shares": {"Si": 0.02, "O": 0.38, "Hf": 0.0, "W": 0.6}, "threshold_shift_V": -4.143, "largest_force_left_eV_per_angstrom": 0.119, "dopants": {"W": {"effective_coordination_number": 4.16, "oxygen_bond_angstrom": 1.805, "share_of_its_oxygens_on_Si": 0.17, "share_of_its_oxygens_on_Hf": 0.47}}, "strongest_Bragg_peak_of_the_outermost": {"Hf": 1.0, "Si": 0.6}, "fewest_bonds_to_cut_to_part_the_films": 6, "Si_O_Si_bridges": 44, "oxygens_on_one_Si": 8, "O_O_bonds": 0}, "structure_from_the_learned_potentials": {"cell_angstrom": [10.5, 10.5, 33.0], "elements": "Si O O O O O Si Si Si O O Si O O O O Si O Si O O Si Si O O O Si O O Si O O Si Si O Si O Si O O Si Si Si O O O O O Si O O O O O O O O O Si O O O Si O Si O Si O O O Si O Hf Hf Hf O O O O O O O O O O O O Hf Hf Hf O O Hf Hf Hf O Hf Hf O Hf Hf O O O O O Hf O O O Hf Hf O Hf O O O Hf O Hf O O O O O O O O Hf O O O O O O Hf Hf Hf O Hf O O O O O O O O O W W O O W O O O W W O O O O W O O O O O W O O O W O W O O O O W O W O W O O O O O O O", "tags": "111000101110100101011000000101000111100011001001010100101011011010010101222211222112211111121122212121211122111121112212211112222212212122211122111111111111111111111111111111111111111111111111", "positions_angstrom": [[0.485, 5.089, 10.228], [9.427, 4.844, 9.748], [3.9, 10.143, 9.416], [1.648, 9.165, 5.678], [3.771, 7.743, 5.3], [7.476, 1.032, 5.941], [0.902, 1.849, 13.519], [8.667, 5.42, 8.355], [3.933, 8.775, 13.391], [0.738, 0.56, 12.593], [5.925, 3.244, 11.377], [5.131, 8.196, 6.088], [9.916, 8.874, 11.82], [7.151, 5.95, 8.235], [3.136, 3.356, 7.244], [5.603, 6.5, 11.098], [9.757, 3.975, 6.332], [1.203, 6.621, 13.089], [4.71, 3.02, 7.216], [3.388, 2.735, 10.77], [1.677, 4.612, 9.196], [0.182, 9.459, 6.294], [2.316, 7.725, 5.997], [6.136, 0.165, 7.964], [9.752, 8.157, 5.957], [8.655, 4.036, 7.521], [6.038, 0.501, 6.404], [1.685, 9.45, 10.715], [9.465, 2.635, 5.527], [2.596, 3.675, 11.88], [4.958, 1.707, 6.278], [1.26, 6.576, 5.578], [10.224, 6.617, 6.142], [3.226, 9.165, 10.514], [7.946, 0.966, 12.084], [4.93, 2.476, 10.312], [3.158, 7.799, 16.34], [5.891, 5.716, 7.246], [1.317, 1.88, 8.545], [0.708, 3.971, 7.049], [5.534, 10.268, 9.41], [4.818, 5.965, 12.444], [0.189, 0.71, 8.704], [9.818, 6.382, 7.714], [8.222, 7.316, 10.481], [0.458, 9.828, 7.87], [9.933, 0.17, 5.579], [5.638, 1.0, 10.526], [9.016, 1.282, 6.295], [2.227, 2.707, 13.136], [6.062, 6.858, 6.072], [10.224, 0.484, 10.212], [9.345, 1.273, 7.916], [4.539, 5.926, 8.137], [3.475, 7.656, 9.96], [2.402, 7.455, 7.607], [0.349, 6.67, 10.632], [9.585, 5.311, 5.404], [0.37, 10.09, 11.381], [2.446, 8.863, 14.049], [4.741, 8.423, 7.658], [4.002, 9.411, 11.92], [9.596, 7.351, 11.401], [5.104, 2.772, 8.76], [6.721, 7.715, 10.996], [5.697, 9.625, 5.581], [1.774, 3.389, 8.114], [1.112, 4.246, 11.499], [5.662, 4.224, 6.646], [6.933, 7.988, 12.606], [3.788, 7.325, 8.414], [6.226, 8.958, 10.091], [4.432, 4.574, 27.26], [7.932, 9.827, 27.278], [6.182, 1.91, 26.163], [7.932, 0.795, 25.885], [2.692, 7.232, 24.07], [6.17, 2.562, 23.973], [6.184, 8.532, 27.647], [4.433, 3.321, 25.675], [7.936, 8.576, 25.692], [7.621, 5.175, 22.887], [7.626, 10.444, 15.004], [6.18, 5.722, 27.692], [6.179, 0.476, 27.699], [4.424, 7.585, 22.054], [6.143, 7.446, 24.084], [2.869, 6.165, 22.41], [4.569, 9.019, 23.588], [6.202, 6.507, 22.337], [6.301, 9.986, 23.763], [4.432, 0.794, 25.878], [9.515, 6.212, 22.491], [0.858, 2.919, 23.44], [4.432, 9.829, 27.275], [0.932, 0.795, 25.878], [0.932, 4.576, 27.265], [8.031, 3.32, 23.529], [4.434, 8.574, 25.691], [6.972, 2.46, 18.142], [7.931, 4.574, 27.263], [3.359, 9.311, 18.81], [2.682, 0.478, 27.696], [10.174, 0.1, 19.934], [3.508, 5.368, 20.39], [2.849, 1.12, 20.205], [2.684, 7.164, 26.172], [9.679, 3.282, 27.638], [9.585, 2.095, 24.113], [0.193, 1.92, 21.737], [4.285, 3.312, 23.555], [1.123, 8.769, 23.485], [9.685, 8.535, 27.648], [8.084, 9.082, 23.561], [2.344, 4.284, 22.88], [2.779, 9.825, 23.823], [7.933, 6.05, 25.88], [9.681, 1.913, 26.167], [8.336, 1.715, 19.279], [9.684, 7.166, 26.173], [2.684, 5.723, 27.693], [9.638, 7.343, 24.088], [9.944, 9.813, 23.581], [9.452, 5.757, 20.333], [2.688, 2.111, 24.047], [2.683, 3.283, 27.63], [0.928, 3.322, 25.681], [9.683, 0.478, 27.699], [2.682, 1.912, 26.161], [7.932, 3.323, 25.678], [0.942, 6.806, 22.158], [9.682, 5.723, 27.693], [0.934, 6.047, 25.879], [5.822, 9.368, 16.87], [0.933, 8.573, 25.691], [1.533, 10.023, 19.883], [0.932, 9.829, 27.274], [6.183, 7.165, 26.171], [6.181, 3.28, 27.632], [2.06, 4.41, 16.767], [10.012, 4.428, 23.221], [5.563, 3.834, 18.732], [4.434, 6.048, 25.874], [2.682, 8.535, 27.645], [0.134, 4.128, 15.779], [0.752, 8.436, 18.676], [1.435, 0.992, 18.095], [5.003, 7.163, 18.274], [6.027, 1.575, 16.512], [10.363, 8.524, 17.14], [4.246, 8.59, 17.47], [2.486, 5.517, 15.156], [3.993, 7.14, 13.232], [6.004, 0.127, 15.419], [4.754, 5.154, 22.974], [8.18, 4.274, 18.249], [7.552, 3.141, 13.699], [4.568, 1.14, 20.656], [1.831, 7.122, 14.574], [2.754, 2.612, 16.458], [0.329, 7.358, 15.555], [3.634, 10.491, 16.38], [5.069, 9.307, 14.355], [9.134, 3.576, 14.996], [3.714, 4.814, 12.228], [9.392, 6.781, 17.613], [0.673, 4.63, 18.319], [5.681, 1.209, 19.226], [3.519, 5.193, 17.737], [6.728, 2.03, 12.614], [8.153, 2.706, 21.631], [1.617, 9.23, 21.554], [8.33, 5.209, 14.878], [7.577, 6.678, 13.85], [9.13, 6.592, 12.795], [4.782, 5.418, 19.187], [8.399, 2.62, 16.258], [7.556, 7.688, 15.201], [4.726, 2.599, 21.649], [10.028, 2.734, 13.572], [9.128, 1.251, 20.962], [1.026, 9.694, 16.34], [2.076, 0.866, 16.494], [4.797, 10.219, 21.618], [9.543, 5.329, 18.647], [5.569, 1.237, 13.77], [8.206, 0.038, 21.821], [7.957, 7.655, 22.077], [1.015, 1.341, 15.036], [6.126, 5.988, 20.246], [8.978, 9.487, 17.312], [6.031, 5.632, 13.519]]}, "structure_after_r2SCAN": {"cell_angstrom": [10.5, 10.5, 33.0], "elements": "Si O O O O O Si Si Si O O Si O O O O Si O Si O O Si Si O O O Si O O Si O O Si Si O Si O Si O O Si Si Si O O O O O Si O O O O O O O O O Si O O O Si O Si O Si O O O Si O Hf Hf Hf O O O O O O O O O O O O Hf Hf Hf O O Hf Hf Hf O Hf Hf O Hf Hf O O O O O Hf O O O Hf Hf O Hf O O O Hf O Hf O O O O O O O O Hf O O O O O O Hf Hf Hf O Hf O O O O O O O O O W W O O W O O O W W O O O O W O O O O O W O O O W O W O O O O W O W O W O O O O O O O", "tags": "111000101110100101011000000101000111100011001001010100101011011010010101222211222112211111121122212121211122111121112212211112222212212122211122111111111111111111111111111111111111111111111111", "positions_angstrom": [[0.532, 5.12, 10.253], [9.468, 4.872, 9.747], [3.946, 10.113, 9.432], [1.648, 9.165, 5.678], [3.771, 7.743, 5.3], [7.476, 1.032, 5.941], [1.118, 1.868, 13.612], [8.667, 5.42, 8.355], [4.15, 8.9, 13.472], [0.856, 0.653, 12.591], [6.026, 3.281, 11.397], [5.131, 8.196, 6.088], [10.002, 8.93, 11.851], [7.151, 5.95, 8.235], [3.136, 3.356, 7.244], [5.687, 6.572, 11.138], [9.757, 3.975, 6.332], [1.37, 6.799, 13.302], [4.71, 3.02, 7.216], [3.496, 2.849, 10.795], [1.679, 4.618, 9.183], [0.182, 9.459, 6.294], [2.316, 7.725, 5.997], [6.136, 0.165, 7.964], [9.752, 8.157, 5.957], [8.655, 4.036, 7.521], [6.038, 0.501, 6.404], [1.752, 9.484, 10.748], [9.465, 2.635, 5.527], [2.714, 3.773, 11.925], [4.958, 1.707, 6.278], [1.26, 6.576, 5.578], [10.224, 6.617, 6.142], [3.285, 9.155, 10.557], [8.011, 1.114, 12.182], [5.024, 2.511, 10.339], [3.429, 7.918, 16.512], [5.891, 5.716, 7.246], [1.317, 1.88, 8.545], [0.708, 3.971, 7.049], [5.572, 10.283, 9.433], [4.948, 6.056, 12.522], [0.189, 0.71, 8.704], [9.818, 6.382, 7.714], [8.314, 7.366, 10.494], [0.458, 9.828, 7.87], [9.933, 0.17, 5.579], [5.674, 1.024, 10.499], [9.016, 1.282, 6.295], [2.393, 2.772, 13.153], [6.062, 6.858, 6.072], [10.276, 0.5, 10.224], [9.345, 1.273, 7.916], [4.539, 5.926, 8.137], [3.493, 7.647, 9.966], [2.402, 7.455, 7.607], [0.417, 6.695, 10.67], [9.585, 5.311, 5.404], [0.451, 10.153, 11.42], [2.696, 9.001, 14.199], [4.741, 8.423, 7.658], [4.084, 9.411, 11.94], [9.676, 7.405, 11.442], [5.104, 2.772, 8.76], [6.823, 7.772, 11.042], [5.697, 9.625, 5.581], [1.774, 3.389, 8.114], [1.222, 4.325, 11.523], [5.662, 4.224, 6.646], [7.07, 8.015, 12.64], [3.788, 7.325, 8.414], [6.311, 8.995, 10.108], [5.036, 4.703, 27.567], [8.536, 9.955, 27.586], [6.785, 2.038, 26.471], [8.536, 0.923, 26.193], [3.284, 7.359, 24.368], [6.774, 2.709, 24.267], [6.787, 8.661, 27.955], [5.036, 3.45, 25.983], [8.539, 8.704, 26.0], [8.224, 5.298, 23.122], [7.899, 10.525, 15.1], [6.783, 5.85, 28.0], [6.782, 0.604, 28.007], [5.004, 7.702, 22.333], [6.75, 7.548, 24.358], [3.458, 6.288, 22.735], [5.147, 9.118, 23.898], [6.798, 6.635, 22.616], [6.882, 10.097, 24.001], [5.036, 0.922, 26.185], [10.12, 6.343, 22.762], [1.466, 3.059, 23.786], [5.035, 9.957, 27.582], [1.535, 0.924, 26.186], [1.535, 4.704, 27.573], [8.635, 3.472, 23.86], [5.038, 8.702, 25.999], [7.388, 2.531, 18.428], [8.534, 4.702, 27.571], [3.682, 9.423, 18.953], [3.285, 0.607, 28.003], [10.657, 0.473, 19.966], [3.968, 5.46, 20.629], [3.342, 1.246, 20.456], [3.287, 7.293, 26.48], [10.282, 3.411, 27.946], [10.184, 2.245, 24.413], [0.763, 2.035, 22.025], [4.89, 3.441, 23.879], [1.668, 8.903, 23.805], [10.288, 8.663, 27.956], [8.665, 9.179, 23.884], [2.948, 4.419, 23.224], [3.351, 9.933, 24.02], [8.536, 6.178, 26.187], [10.285, 2.041, 26.475], [8.747, 1.951, 19.572], [10.287, 7.294, 26.481], [3.287, 5.851, 28.0], [10.246, 7.439, 24.366], [10.5, 9.938, 24.0], [9.944, 5.788, 20.558], [3.295, 2.235, 24.346], [3.287, 3.411, 27.938], [1.531, 3.451, 25.989], [10.286, 0.606, 28.007], [3.286, 2.04, 26.469], [8.535, 3.451, 25.986], [1.548, 6.939, 22.398], [10.285, 5.851, 28.001], [1.537, 6.176, 26.187], [6.135, 9.362, 16.909], [1.536, 8.701, 25.999], [1.937, 10.245, 20.151], [1.535, 9.958, 27.582], [6.786, 7.293, 26.479], [6.784, 3.409, 27.94], [2.487, 4.514, 16.949], [10.612, 4.553, 23.476], [6.007, 3.909, 19.045], [5.037, 6.176, 26.182], [3.286, 8.663, 27.953], [0.436, 4.24, 15.879], [1.064, 8.633, 18.973], [1.974, 1.252, 18.234], [5.304, 7.247, 18.454], [6.407, 1.588, 16.733], [10.67, 8.704, 17.453], [4.559, 8.663, 17.638], [2.721, 5.706, 15.354], [4.226, 7.257, 13.355], [6.292, 0.221, 15.581], [5.361, 5.26, 23.205], [8.604, 4.393, 18.414], [7.878, 3.414, 13.672], [5.058, 1.238, 20.937], [2.041, 7.299, 14.782], [3.065, 2.733, 16.36], [0.57, 7.568, 15.776], [4.01, 10.597, 16.529], [5.304, 9.562, 14.32], [9.441, 3.725, 15.11], [3.808, 4.936, 12.29], [9.773, 6.942, 17.881], [1.07, 4.747, 18.426], [6.124, 1.266, 19.456], [3.972, 5.158, 17.916], [6.911, 2.272, 12.76], [8.671, 2.812, 21.939], [1.885, 9.474, 21.81], [8.572, 5.364, 15.005], [7.721, 6.7, 13.92], [9.253, 6.618, 12.813], [5.235, 5.513, 19.438], [8.694, 2.75, 16.331], [7.6, 7.77, 15.215], [5.257, 2.673, 21.948], [10.274, 2.783, 13.717], [9.694, 1.436, 21.269], [1.338, 9.861, 16.616], [2.451, 0.981, 16.603], [5.31, 10.306, 21.866], [9.953, 5.44, 18.858], [5.844, 1.532, 14.006], [8.915, 0.114, 22.088], [8.558, 7.773, 22.342], [1.37, 1.284, 15.062], [6.568, 6.144, 20.431], [9.282, 9.664, 17.61], [6.188, 5.648, 13.537]]}, "notes_on_the_results": {"note": "This is one small cell. Its step scatters from cell to cell by 0.6 to 1.2 V, depending on the layer, so only the mean of many is a prediction. A state's shares are as the DFT code divides it among the atoms, and another division would give other shares. In 25 of the 108 cells in the mean, cutting 3 bonds or fewer would part the two films. The other 83 have a mean shift of −0.36 ± 0.10 V."}, "run_times": ["melt and quench of 2 cells with the learned potential PET-MAD, 64 runs (192 atoms): 2,823 to 6,207 s each on 4 vCPUs (AMD EPYC, Intel Xeon).", "r²SCAN relaxation, 128 runs (192 atoms): 179 to 1,510 s each on 16 vCPUs (AMD EPYC, Intel Xeon).", "HSE06 single point, 4 runs (192 atoms): 663 to 1,367 s each on 16 vCPUs (AMD EPYC, Intel Xeon)."]}